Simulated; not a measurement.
{"material": "amorphous SiO₂/largely crystalline HfO₂ with an oxide layer of 75% C and 25% Lu", "family": "dipole layers between amorphous silica and largely crystalline hafnia", "design": {"dopant": "Lu", "codopant": "C", "share": 75}, "added_cations_1e14_per_cm2": {"C": 5.44, "Lu": 1.81}, "method": "Learned potentials made this structure. NEP89 quenched the two films, and PET-MAD relaxed them, and then, with every mass set to 25 u, melted the middle of the stack at 5000 K, held it at 3200 K for 4.5 ps, cooled it to 1400 K in 9 ps and then to 100 K, and relaxed it. r²SCAN at 500 eV (PAW, Γ point, dipole correction) then relaxed it for up to 12 steps, towards 0.12 eV/Å. Atoms tagged 0 stayed where the potentials put them, and those tagged 2 moved as one body. The undoped stacks' and crystalline oxides' values were calculated beforehand in the DFT code, with the same PAW files. A threshold shift is the vacuum step of a blank, which is the same stack with a layer of HfO₂, less this stack's. In trials with C alone, no chain of bonds joined the silica to the hafnia in 12 of 16 cells. The shift of such a cell is that of two separate faces with the oxide between them, and not of a bonded gate stack. About half of the carbon was free CO₂.", "check_against_measurements": "This method missed its check: for six elements, differences between mean shifts were 0.32 V off, where 0.25 was allowed and predicting no change gives 0.44. That supports a large change's direction, and not its size. The other quantities are unchecked. No measured shift was compared for C. No measured shift was compared for Lu.", "limits": "There is no silicon channel, gate metal or fixed charge, and the layer was put at the interface by hand. The potentials have no explicit long-range electrostatics. PET-MAD's energies favour large dipoles more than r²SCAN's do, so it probably exaggerates differences between layers. The slab's free faces can set its gap. The melt's height is fixed by an assumed volume for each oxide, which the added thickness mostly repeats.", "note": "This is one small glass. Its step scatters from glass to glass by 0.6 to 1.2 V, depending on the layer, so only the mean of many is a prediction. A state's shares are as the DFT code divides it among the atoms, and another division would give other shares.", "zero_of_the_shifts": "The blank only adds HfO₂ to HfO₂, which should shift nothing, yet its vacuum step lies 0.26 ± 0.05 V from that of the stack with no layer, for an unknown cause. So the zero of these shifts is unsure by about that much, and those from the blank were mostly more negative than the measured ones.", "threshold_shift_of_all_cells_V": {"mean": -0.466, "standard_error": 0.112, "cells": 119, "mean_from_the_stack_with_no_layer": -0.196}, "r2SCAN": {"vacuum_step_hafnia_less_silica_eV": -0.759, "slab_gap_eV": 4.416, "highest_filled_state_shares": {"Si": 0.0, "O": 0.93, "Hf": 0.04, "Lu": 0.02, "C": 0.0}, "lowest_empty_state_shares": {"Si": 0.03, "O": 0.47, "Hf": 0.42, "Lu": 0.06, "C": 0.03}, "threshold_shift_V": -0.769, "largest_force_left_eV_per_angstrom": 0.723, "dopants": {"C": {"effective_coordination_number": 2.16, "oxygen_bond_angstrom": 1.18, "share_of_its_oxygens_on_Si": 0.0, "share_of_its_oxygens_on_Hf": 0.23}, "Lu": {"effective_coordination_number": 4.45, "oxygen_bond_angstrom": 2.187, "share_of_its_oxygens_on_Si": 0.56, "share_of_its_oxygens_on_Hf": 0.22}}, "Si_O_Si_bridges": 46, "oxygens_on_one_Si": 4, "O_O_bonds": 0}, "structure_from_the_learned_potentials": {"cell_angstrom": [10.5, 10.5, 30.0], "elements": "Si O O O O O O O O O Si O Si O O Si Si Si O O O O Si O O O O O Si O O Si O O O Si Si O O O O O O O O Si O Si O O Si Si Si O Si Si Si Si O O Si O O Si O O O Si O O Si O O O Hf Hf Hf O O Hf Hf O O O O Hf O O O Hf O O Hf O O O Hf O O Hf Hf Hf O Hf O O O O Hf O Hf O O O Hf Hf O O O O Hf O Hf O Hf O O O O Hf O O O O O O O Hf O O O O Hf Hf O O Lu O C Lu O O C O O C O O O O O O C C O O C", "tags": "10111111100010110000100100100100111111000100100010111111100011001100011121121111111122221112121212122121122122222111212221212212122211211121122211111111111111111111111", "positions_angstrom": [[7.989, 4.395, 13.235], [1.604, 3.578, 8.579], [8.862, 1.732, 9.513], [0.164, 3.103, 10.663], [10.203, 2.421, 17.007], [8.337, 9.676, 9.758], [6.948, 0.842, 11.878], [5.442, 5.006, 10.538], [5.367, 9.45, 10.649], [5.848, 6.997, 8.942], [1.526, 3.075, 7.046], [8.261, 9.441, 5.314], [8.258, 1.252, 12.759], [1.726, 1.472, 6.98], [8.96, 8.34, 11.943], [8.119, 8.961, 13.305], [8.939, 3.014, 5.961], [4.393, 4.19, 6.988], [9.164, 0.213, 7.438], [5.529, 4.785, 5.929], [4.41, 1.261, 10.015], [5.599, 0.946, 6.143], [9.341, 0.075, 5.82], [8.742, 7.886, 14.344], [7.541, 5.536, 7.499], [2.897, 3.779, 6.382], [4.855, 3.035, 12.104], [0.413, 10.182, 5.558], [8.28, 0.438, 8.758], [1.514, 6.892, 12.332], [4.138, 5.215, 8.22], [7.196, 8.347, 5.947], [1.978, 4.944, 10.72], [6.348, 7.384, 16.424], [0.665, 0.581, 9.82], [10.116, 1.619, 10.495], [1.282, 9.635, 9.409], [6.424, 4.838, 13.029], [1.435, 9.415, 7.798], [3.192, 10.084, 5.91], [8.231, 4.339, 5.257], [9.634, 1.092, 11.931], [5.116, 2.912, 7.683], [6.744, 0.899, 8.473], [8.467, 7.041, 9.659], [7.1, 5.345, 5.939], [7.702, 2.66, 6.984], [7.386, 6.855, 8.443], [2.768, 9.594, 10.054], [7.171, 6.848, 5.259], [1.651, 3.487, 10.212], [4.705, 6.019, 9.504], [4.015, 1.837, 11.47], [8.102, 2.745, 13.351], [4.253, 10.175, 9.701], [9.134, 8.387, 10.284], [5.782, 10.201, 12.034], [1.708, 10.411, 6.542], [7.702, 8.119, 7.476], [9.097, 1.572, 5.169], [5.142, 4.617, 12.085], [3.827, 5.476, 12.553], [4.488, 10.1, 8.139], [6.295, 1.896, 7.281], [0.222, 8.51, 9.958], [4.412, 0.544, 12.461], [5.653, 8.899, 5.964], [4.717, 10.113, 6.53], [10.487, 3.394, 6.472], [2.538, 2.435, 11.127], [2.68, 6.139, 11.544], [3.577, 6.846, 10.343], [4.679, 5.944, 24.831], [3.926, 4.125, 19.169], [5.199, 5.768, 19.445], [6.117, 9.447, 23.304], [10.356, 2.425, 19.565], [5.313, 2.674, 14.902], [8.916, 9.478, 21.073], [7.779, 0.72, 20.711], [2.254, 7.642, 20.749], [4.935, 8.806, 17.4], [6.371, 2.445, 21.153], [6.382, 5.856, 21.169], [2.237, 5.946, 24.78], [0.867, 2.446, 23.299], [9.929, 9.446, 24.831], [5.003, 0.697, 23.013], [3.601, 6.134, 20.607], [5.085, 2.444, 19.541], [8.928, 2.431, 21.032], [10.252, 7.696, 23.016], [5.227, 9.607, 19.349], [5.004, 7.695, 23.018], [2.781, 6.753, 15.184], [10.253, 4.197, 23.015], [10.255, 9.473, 19.566], [2.237, 2.446, 24.772], [6.129, 7.678, 19.398], [8.783, 4.194, 24.408], [6.12, 2.446, 23.309], [7.809, 4.191, 20.674], [9.929, 5.945, 24.831], [7.728, 7.746, 20.65], [3.579, 9.2, 20.467], [5.003, 4.195, 23.017], [2.278, 0.694, 22.817], [7.99, 2.699, 16.387], [0.868, 5.947, 23.305], [2.237, 9.45, 24.778], [3.531, 4.193, 24.405], [7.488, 2.448, 24.787], [7.531, 4.191, 22.824], [4.651, 6.592, 17.595], [2.474, 4.218, 20.646], [10.269, 5.865, 19.124], [7.53, 0.701, 22.824], [1.137, 2.463, 21.149], [7.53, 7.696, 22.823], [4.678, 9.445, 24.828], [3.531, 0.694, 24.402], [8.861, 6.008, 20.638], [6.117, 5.944, 23.307], [6.433, 4.151, 19.174], [3.532, 7.694, 24.406], [7.488, 9.449, 24.778], [6.36, 9.539, 21.124], [2.281, 4.197, 22.818], [1.116, 9.456, 21.178], [8.782, 7.695, 24.407], [9.931, 2.444, 24.828], [10.252, 0.695, 23.013], [1.123, 5.891, 21.181], [3.622, 2.422, 20.964], [4.678, 2.443, 24.831], [3.946, 0.753, 19.118], [1.138, 0.7, 19.221], [2.533, 0.656, 20.63], [7.488, 5.947, 24.78], [6.44, 0.755, 19.165], [0.974, 7.68, 19.226], [2.28, 7.695, 22.822], [0.868, 9.446, 23.303], [8.783, 0.695, 24.407], [9.134, 4.019, 19.108], [2.565, 3.642, 15.214], [10.049, 6.452, 13.025], [9.772, 6.062, 17.262], [9.087, 2.565, 16.699], [8.279, 6.611, 16.033], [2.911, 0.808, 16.263], [2.924, 8.875, 14.267], [1.718, 4.221, 14.701], [1.112, 4.195, 19.168], [0.832, 4.768, 14.179], [5.316, 7.599, 17.138], [8.903, 8.063, 18.999], [8.529, 5.132, 14.588], [6.506, 9.035, 12.964], [9.171, 0.707, 19.158], [1.811, 9.414, 17.02], [5.134, 2.466, 17.195], [2.367, 10.365, 16.651], [5.218, 2.57, 16.043], [8.454, 10.484, 13.797], [8.928, 5.037, 12.094], [2.855, 7.81, 14.716]]}, "structure_after_r2SCAN": {"cell_angstrom": [10.5, 10.5, 30.0], "elements": "Si O O O O O O O O O Si O Si O O Si Si Si O O O O Si O O O O O Si O O Si O O O Si Si O O O O O O O O Si O Si O O Si Si Si O Si Si Si Si O O Si O O Si O O O Si O O Si O O O Hf Hf Hf O O Hf Hf O O O O Hf O O O Hf O O Hf O O O Hf O O Hf Hf Hf O Hf O O O O Hf O Hf O O O Hf Hf O O O O Hf O Hf O Hf O O O O Hf O O O O O O O Hf O O O O Hf Hf O O Lu O C Lu O O C O O C O O O O O O C C O O C", "tags": "10111111100010110000100100100100111111000100100010111111100011001100011121121111111122221112121212122121122122222111212221212212122211211121122211111111111111111111111", "positions_angstrom": [[7.981, 4.399, 13.327], [1.604, 3.578, 8.579], [8.86, 1.738, 9.503], [0.158, 3.104, 10.66], [9.762, 1.931, 16.702], [8.348, 9.68, 9.766], [6.94, 0.852, 11.89], [5.429, 4.986, 10.52], [5.382, 9.454, 10.629], [5.848, 6.997, 8.942], [1.526, 3.075, 7.046], [8.261, 9.441, 5.314], [8.25, 1.258, 12.775], [1.726, 1.472, 6.98], [8.954, 8.349, 11.97], [8.103, 8.958, 13.328], [8.939, 3.014, 5.961], [4.393, 4.19, 6.988], [9.164, 0.213, 7.438], [5.529, 4.785, 5.929], [4.422, 1.267, 9.993], [5.599, 0.946, 6.143], [9.341, 0.075, 5.82], [8.688, 7.895, 14.395], [7.541, 5.536, 7.499], [2.897, 3.779, 6.382], [4.812, 3.031, 12.095], [0.413, 10.182, 5.558], [8.28, 0.438, 8.758], [1.522, 6.862, 12.359], [4.138, 5.215, 8.22], [7.196, 8.347, 5.947], [2.015, 4.915, 10.738], [6.104, 6.997, 16.22], [0.652, 0.58, 9.814], [10.106, 1.621, 10.493], [1.276, 9.637, 9.412], [6.434, 4.797, 12.99], [1.435, 9.415, 7.798], [3.192, 10.084, 5.91], [8.231, 4.339, 5.257], [9.616, 1.098, 11.928], [5.116, 2.912, 7.683], [6.744, 0.899, 8.473], [8.461, 7.048, 9.665], [7.1, 5.345, 5.939], [7.702, 2.66, 6.984], [7.386, 6.855, 8.443], [2.764, 9.606, 10.054], [7.171, 6.848, 5.259], [1.65, 3.473, 10.215], [4.701, 6.019, 9.504], [4.001, 1.826, 11.445], [8.111, 2.736, 13.4], [4.253, 10.177, 9.699], [9.133, 8.387, 10.308], [5.781, 10.201, 12.02], [1.708, 10.411, 6.542], [7.702, 8.119, 7.476], [9.097, 1.572, 5.169], [5.142, 4.604, 12.071], [3.859, 5.491, 12.558], [4.488, 10.1, 8.139], [6.295, 1.896, 7.281], [0.224, 8.51, 9.975], [4.388, 0.517, 12.408], [5.653, 8.899, 5.964], [4.717, 10.113, 6.53], [10.487, 3.394, 6.472], [2.515, 2.388, 11.101], [2.694, 6.125, 11.562], [3.571, 6.84, 10.346], [4.36, 5.338, 24.532], [3.627, 3.515, 18.907], [4.88, 5.162, 19.129], [5.799, 8.841, 23.006], [10.027, 1.802, 19.278], [5.045, 1.93, 14.663], [8.598, 8.83, 20.705], [7.448, 0.121, 20.405], [1.925, 7.067, 20.461], [4.462, 8.175, 17.163], [6.066, 1.838, 20.858], [6.072, 5.263, 20.857], [1.918, 5.34, 24.481], [0.548, 1.84, 23.0], [9.611, 8.84, 24.532], [4.684, 0.091, 22.714], [3.266, 5.558, 20.263], [4.759, 1.832, 19.274], [8.606, 1.828, 20.739], [9.933, 7.09, 22.718], [4.876, 9.011, 19.054], [4.685, 7.089, 22.719], [2.432, 6.997, 15.236], [9.934, 3.591, 22.716], [9.921, 8.882, 19.199], [1.918, 1.84, 24.474], [5.788, 7.085, 19.103], [8.464, 3.588, 24.109], [5.802, 1.84, 23.011], [7.489, 3.609, 20.377], [9.611, 5.339, 24.532], [7.389, 7.161, 20.314], [3.251, 8.599, 20.192], [4.684, 3.589, 22.718], [1.96, 0.088, 22.519], [7.53, 2.403, 16.276], [0.55, 5.341, 23.006], [1.918, 8.844, 24.479], [3.212, 3.587, 24.107], [7.169, 1.842, 24.488], [7.212, 3.585, 22.525], [4.438, 5.932, 17.243], [2.188, 3.597, 20.367], [10.078, 5.165, 18.898], [7.212, 0.095, 22.525], [0.823, 1.831, 20.852], [7.211, 7.09, 22.524], [4.359, 8.839, 24.53], [3.212, 0.088, 24.104], [8.54, 5.475, 20.255], [5.798, 5.338, 23.008], [6.128, 3.543, 18.886], [3.213, 7.088, 24.108], [7.169, 8.843, 24.479], [6.037, 8.943, 20.816], [1.962, 3.591, 22.52], [0.778, 8.87, 20.876], [8.464, 7.089, 24.108], [9.612, 1.838, 24.529], [9.933, 0.089, 22.714], [0.804, 5.273, 20.854], [3.313, 1.812, 20.703], [4.36, 1.837, 24.533], [3.602, 0.157, 18.848], [0.806, 0.071, 18.913], [2.194, 0.049, 20.348], [7.169, 5.341, 24.481], [6.104, 0.152, 18.862], [0.616, 7.119, 18.952], [1.962, 7.089, 22.524], [0.549, 8.84, 23.004], [8.465, 0.089, 24.109], [8.849, 3.429, 18.844], [2.256, 3.932, 15.91], [10.06, 6.485, 13.16], [9.757, 5.527, 17.053], [8.642, 2.188, 16.485], [8.237, 6.643, 16.227], [1.865, 0.642, 16.154], [2.996, 9.051, 14.3], [1.513, 4.419, 15.187], [0.859, 3.51, 18.87], [0.768, 4.877, 14.424], [5.013, 7.029, 16.865], [8.452, 7.606, 18.454], [8.382, 5.139, 14.698], [6.496, 9.043, 12.964], [8.825, 0.129, 18.849], [0.454, 9.321, 16.448], [4.649, 1.878, 16.938], [1.16, 10.246, 16.332], [4.853, 1.902, 15.796], [8.447, 10.487, 13.809], [8.995, 5.038, 12.238], [2.727, 8.018, 14.762]]}, "run_times": ["melt and quench of 2 cells with the learned potential PET-MAD, 64 runs (167 atoms): 2,391 to 5,762 s each on 4 vCPUs (AMD EPYC, Intel Xeon).", "r²SCAN relaxation, 122 runs (167 atoms): 195 to 1,183 s each on 16 vCPUs (AMD EPYC, Intel Xeon).", "HSE06 single point, 4 runs (167 atoms): 502 to 599 s each on 16 vCPUs (AMD EPYC).", "r²SCAN relaxation (167 atoms): 534 s on 16 vCPUs (AMD EPYC)."]}